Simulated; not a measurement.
{"formula": "RbIrHCl6", "space_group": "Pm", "property": "magnetic ordering temperature, exchange couplings and magnons", "method": {"name": "r²SCAN+rVV10 fit to collinear orders' energies, with a classical Monte Carlo", "program": "The DFT code and UppASD 6.0.2", "known_error": "On insulators in our tests, it came within a quarter of the measured ordering temperature for 8 of 17, and was mostly too high."}, "notes": ["The couplings are from the energies of collinear orders, with the relaxed crystal held. 18 runs were made, in cells of up to 36 atoms. The k-meshes have 24 to 60 points.", "The magnons are from linear spin-wave theory without anisotropy.", "The Curie–Weiss temperature is much rougher than an ordering temperature, and can have the wrong sign where couplings compete.", "A coupling's neighbours are the number of such pairs that an atom of its first site has, on average.", "With the same couplings, quantum spins S would have mean-field and Curie–Weiss temperatures (S + 1)/S times as large as these classical ones.", "The values leave out spin–orbit coupling.", "The remaining notes are on the crystal's structure and ground state.", "The ground state's two gaps alone don't show whether spin–orbit coupling has inverted the bands.", "Without a U, the gap in r²SCAN+rVV10 of a compound with moments on an open d shell can be several times too narrow.", "The magnetic orders were compared without spin–orbit coupling, which is strong on Ir, and can change which is lowest.", "r²SCAN+rVV10 can choose the wrong magnetic order, or give one to a crystal that really has none."], "caution": "Some of these results are doubtful; see the notes after them.", "values": {"neel_temperature_K": 49, "mean_field_temperature_K": 106, "curie_weiss_temperature_K": -104, "model_keeps_the_order": true, "magnon_bandwidth_meV": 56, "fastest_magnon_speed_km_per_s": 43, "slowest_magnon_speed_km_per_s": 2.1, "mean_spins_with_what_they_induce_μB": {"Ir": 1.0}, "chief_couplings": [{"pair": "Ir–Ir", "distance_Å": 6.04, "neighbours": 2, "spins": "opposed", "J_meV": 0.11}, {"pair": "Ir–Ir", "distance_Å": 6.09, "neighbours": 2, "spins": "parallel", "J_meV": 0.15}, {"pair": "Ir–Ir", "distance_Å": 6.72, "neighbours": 2, "spins": "opposed", "J_meV": -8.3}, {"pair": "Ir–Ir", "distance_Å": 6.76, "neighbours": 2, "spins": "opposed", "J_meV": -5.4}]}, "structure": {"cell": {"a": 6.043, "b": 6.723, "c": 6.089, "beta": 112.25}, "sites": [["Rb", "1a", 0, 0, 0], ["Ir", "1b", 0.2522, 0.5, 0.7487], ["H", "1b", 0.7212, 0.5, 0.7165], ["Cl", "1b", 0.0051, 0.5, 0.9652], ["Cl", "1b", 0.4994, 0.5, 0.5271], ["Cl", "2c", 0.0145, 0.2551, 0.5058], ["Cl", "2c", 0.4875, 0.2557, 0.9952]], "relaxed_in": "r²SCAN+rVV10", "starting_structure": "a calculated one from the Alexandria database"}, "ground_state": {"method": "r²SCAN+rVV10", "program": "dft", "energy_above_hull_meV_per_atom": 47, "magnetic_order": "antiferromagnetic"}, "notes_on_the_results": {"notes": ["They are fitted to E = −Σ J e·e over pairs of unit vectors, so a positive J favours parallel spins. There are 6 couplings, out to 9.1 Å, which take in those of longer bonds. Of the couplings, 2 are too small to tell from none, and taken as none. The fit misses the energies by 0.13 meV per spin, where those energies span 28 meV per spin.", "All of one atom's couplings add up to: Ir +27.5 meV. In such a sum each counts as positive where it favours this order. In the model, parallel spins lie 27 meV per spin above this order, with the structure held.", "In the model this order is stable against every small turn, so no spiral, canting or other order lies lower.", "In one direction its order has next to no stiffness, since its layers or chains are hardly coupled or since couplings cancel, and a lone layer or chain of such spins never quite orders. So the Monte Carlo's figure is only an estimate: the temperature at which the order spreads across the finite sample that was simulated, or across one of its layers. Whether and where the real crystal orders would depend on its anisotropy and on quantum fluctuations, which are left out.", "The remaining notes are on the crystal's structure and ground state.", "The crystal's relaxation began in space group P1 with 9 atoms in the primitive cell, and ended within 0.03 Å of the higher symmetry of space group Pm."]}, "run_times": {"this_property": ["r²SCAN+rVV10 single point, 18 runs (spin-polarised): from 14 s (18 atoms, 36 k-points) to 58 s (36 atoms, 30 k-points) on 16 vCPUs (Intel Xeon), summing to 9.3 min.", "UppASD, classical Heisenberg Monte Carlo temperature scan with the model's ground state and spin waves (2 spins and 8 couplings per cell, supercells of some thousands of spins): 28 s on 16 vCPUs (AMD EPYC).", "Together these used 2.6 vCPU-hours."]}}